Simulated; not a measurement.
{"formula": "Sr3AgN", "space_group": "Pm-3m", "property": "orbital make-up of the electronic states", "method": {"name": "r²SCAN+rVV10, with Löwdin's projections of the states", "program": "our DFT code", "known_error": "In our tests on 61 crystals, our DFT code and VASP agreed within 0.05 eV on a centre and 1 point on a share nine times in ten, but another choice of orbitals often changes a share by 10 to 60% of itself, and typically moves a centre by 0.1 eV, or by 0.3 for an early metal's d and 0.7 for a metal's p."}, "notes": ["Our DFT code projects the states on free atoms' orbitals, made orthogonal by Löwdin's method, and our own script averages over energy, so counts and shares are approximate.", "A shell's centre is the mean energy of the middle 80% of its filled states, over all its element's atoms, and its marks are the means around their 10% and 90% points. Its count includes its share of the bonds, so a formally empty shell has one too.", "What a shell has below the lowest energy that is counted, as in the 2s bands of N, O and F, is left out, so its count can be short.", "Energies are from the Fermi level, and states are counted down to −12 eV. A shell may have gaps between its marks, so its centre is a mean and needn't be a level. Weight in a distant band can pull a mark far out, and the centre too.", "Densities of states are of both spins, and are converged to about 5%, except beside narrow peaks and in dips. Those at the Fermi level are averaged over about 0.1 eV, so beside a steep edge they take in its tail.", "The rest of the states lies in shells that aren't named, such as most elements' outer s, or in no orbital, as between the atoms. Most metals' empty p shells aren't projected on, so their neighbours' counts and shares take in part of that weight.", "The empty d shell of Sr is projected on for the shares, and not for the counts.", "The d shell of Sr is wide enough to take in part of the neighbours' states, so its weight at the Fermi level can be too high."], "values": {"filled_shells": {"Ag 4d": {"electrons_per_atom": 9.9, "centre_eV": -4.7, "lower_mark_eV": -4.7, "upper_mark_eV": -4.6}, "N 2p": {"electrons_per_atom": 4.9, "centre_eV": -1.62, "lower_mark_eV": -2.4, "upper_mark_eV": -0.8}}, "states_at_the_fermi_level_per_eV_per_atom": 0.53, "mean_states_per_eV_per_atom_in_ranges_from_the_fermi_level": {"−1.5 to 0 eV": 0.56, "−0.3 to 0 eV": 0.53, "0 to 0.3 eV": 0.65, "0 to 1.5 eV": 0.53}, "shares_at_the_fermi_level_percent": {"Sr 4d": 59, "N 2p": 6, "Ag 4d": 1, "the rest": 34}, "states_at_the_fermi_level_per_eV_per_atom_of_its_element": {"Sr 4d": 0.52, "Ag 4d": 0.021, "N 2p": 0.17}}, "structure": {"cell": {"a": 5.195}, "sites": [["Sr", "3c", 0, 0.5, 0.5], ["Ag", "1a", 0, 0, 0], ["N", "1b", 0.5, 0.5, 0.5]], "relaxed_in": "r²SCAN+rVV10", "starting_structure": "a calculated one from the Alexandria database"}, "ground_state": {"method": "r²SCAN+rVV10", "program": "our DFT code", "energy_above_hull_meV_per_atom": 80, "magnetic_order": "none"}, "notes_on_the_results": {"notes": ["Within 1.5 eV of the Fermi level the density of states, per eV and atom and averaged over about 0.1 eV, is highest (1.05) at +0.75 eV. It stays above half of that from +0.53 to +1.03 eV. Within 1.5 eV of the Fermi level it is lowest (0.060) at +1.40 eV."]}, "run_times": {"this_property": ["Our DFT code, r²SCAN+rVV10 single point with density of states, 2 runs (5 atoms, 7×7×7 k-mesh, 13×13×13 k-mesh for the density of states): 12 to 16 s each on 4 vCPUs (AMD EPYC).", "Of these, the runs added for the analysis of the shells (methods run: r²SCAN+rVV10) used 64 vCPU-seconds.", "Of these, the runs added for the analysis of the Fermi level (methods run: r²SCAN+rVV10) used 48 vCPU-seconds.", "A calculation may also rest on runs that weren't added for it."]}}